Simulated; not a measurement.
{"formula": "Ba2AgGaS4", "space_group": "P2_1/c", "property": "band gap under pressure", "method": {"name": "r²SCAN+rVV10, from cells of slightly less and more volume with the shape and atoms relaxed, at 0 K", "program": "dft", "known_error": "In our tests of r²SCAN on nine mostly stiff crystals without moments, the gap's dE/d ln V was on average 1.0 eV from the measured one and its dE/dP 7 meV per GPa, though a soft crystal's error per GPa can be many times that."}, "notes": ["The remaining notes are on the crystal's structure and ground state.", "r²SCAN+rVV10 puts Cu's and Ag's filled d levels too high, so such a compound's gap is typically 0.6 to 1.1 eV too narrow, and can close."], "caution": "Some of these results are doubtful; see the notes after them.", "values": {"gap_slope_with_pressure_meV_per_GPa": null, "gap_slope_with_log_volume_eV": null, "least_direct_gap_slope_with_log_volume_eV": null, "hydrostatic_bulk_modulus_GPa": 48.2}, "structure": {"cell": {"a": 8.274, "b": 7.074, "c": 14.535, "beta": 106.61}, "sites": [["Ag", "4e", 0.1867, 0.2253, 0.1222], ["Ba", "4e", 0.06, 0.209, 0.3739], ["Ba", "4e", 0.4422, 0.706, 0.1367], ["Ga", "4e", 0.3062, 0.731, 0.366], ["S", "4e", 0.1228, 0.7404, 0.9582], ["S", "4e", 0.2438, 0.5354, 0.7519], ["S", "4e", 0.2538, 0.0255, 0.7692], ["S", "4e", 0.418, 0.2397, 0.5446]], "relaxed_in": "r²SCAN+rVV10", "starting_structure": "a guess, made by putting other elements into another crystal's structure, and relaxing or resizing it with learned potentials"}, "ground_state": {"method": "r²SCAN+rVV10", "program": "dft", "energy_above_hull_meV_per_atom": 0, "band_gap_eV": 2.38, "magnetic_order": "none"}, "notes_on_the_results": {"notes": ["With 2% less and more volume (steps of 0.02 in ln V), and the shape and atoms relaxed, the pressure changes by +1.01 and −0.92 GPa, which is a bulk modulus of 48.2 GPa. Each 1% of volume changes a by 0.22%, b by 0.60% and c by 0.17%, and the angles too.", "The r²SCAN+rVV10 gap changes by −75 meV when squeezed and by +21 meV when stretched. Those make no single slope. The squeezed side alone gives a dE/d ln V of 3.77 eV and the stretched side 1.04, and neither counts as a result.", "The least direct gap changes by −75 meV when squeezed and by +21 meV when stretched. Those make no single slope. The squeezed side alone gives a dE/d ln V of 3.77 eV and the stretched side 1.04, and neither counts as a result."]}, "run_times": {"this_property": ["r²SCAN+rVV10 relaxation in a fixed cell, 7 runs (32 atoms, 48 k-points): from 49 s (3 steps) to 1.7 min (5 steps) on 16 vCPUs, summing to 9.3 min.", "r²SCAN+rVV10 single point with band energies, 3 runs (32 atoms, 12 k-points): from 25 s (bands at 24 k-points) to 46 s (bands at 22 k-points) on 16 vCPUs (Intel Xeon), summing to 98 s.", "Together these used 2.9 vCPU-hours."]}}